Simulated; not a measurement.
{"fragment": "Al(CH2CHCH2)(N(CH3)2)2", "formula": "AlC7H17N2", "face": "IrAl(110)", "about": "Part of a network of reactions for the thermal atomic layer deposition of IrAl on itself. The slab was cut from the crystal at rev-vdW-DF2's lattice (a = 3.006 Å), and is 6.5 Å thick, with its lowest 50% of atoms held and Al and Ir outermost. In rev-vdW-DF2 it had the lowest surface energy, by only 1 to 3%, of 8 endings of 5 low-index faces that aren't polar, each in its smallest cell, at chemical potentials midway between those of the film's equilibria with its two neighbouring solids. In rev-vdW-DF2's tests of this slab with Cl, CO and an adatom, a finer k-mesh than the energies' moved an energy of adsorption by up to 0.04 eV (2.2%), a wider cell (where the site was the same) by 0.02 eV (1.0%), and more held layers by 0.08 eV (4.1%), where the percentages are of those energies' mean size.", "method": "Plane-wave PAW DFT. rev-vdW-DF2 made the structures and vibrations, from starts that learned potentials proposed, and r²SCAN+rVV10, optB88-vdW and RPBE are single points on those structures. optB88-vdW is close kin to rev-vdW-DF2, so their agreement shows little, and RPBE has no dispersion, so it binds large fragments too weakly. A star marks what is adsorbed. Each fragment is alone in its cell on a clean face, where a film that grows is crowded and rough. Energies are electronic, with no zero-point energy unless they say so. The slab is Al56Ir56, with its lowest 56 atoms held, in a cell of 1.79 nm² by 25 Å, with a dipole correction. Its k-mesh is 2×2 shifted for structures and 2×2 shifted for energies, which are extrapolated from a Gaussian smearing of 0.2 eV. Each energy had a search for lower electronic states. rev-vdW-DF2's also tested for a magnet, and the other methods have spin only where it found one. Free molecules and solids were relaxed in rev-vdW-DF2 too, in cells and meshes of their own, and each method has one cutoff for them and the slab. Atoms count as bonded within 1.22 times the sum of their covalent radii plus 0.1 Å, and hollows of different stacking aren't told apart. Wavenumbers are with the slab held still, so by the reduced mass the stretch of a bond to one of its atoms is too low, by up to about half where that atom is much the lighter.", "search": "The learned potential PET-MAD relaxed 112 starts, which were made by docking it at random sites. It then tried 96 changes to the lowest. Another learned potential relaxed 144 more starts. DFT relaxed 4 of the proposed structures.", "known_errors": ["Against 9 binding energies of H, O and small molecules on Ru, Rh and Ir, derived from measurements, the mean absolute error was 0.33 eV (29% of the mean size) in rev-vdW-DF2, 0.49 (43%) in r²SCAN+rVV10, 0.33 (29%) in optB88-vdW and 0.29 (25%) in RPBE. In rev-vdW-DF2, all of them were too strong. RPBE's error is mostly that of NH₃ and two alkanes, which it binds too weakly or not at all. In rev-vdW-DF2, 7 differences between them of over 0.2 eV (0.61 on average) were 25% off, and 100% had the right sign. So rev-vdW-DF2 missed our pass mark (0.2 eV and 25%, with differences under 50% off and 85% right in sign). Trends between faces are barely tested. No measured case had a halogen, a precursor or a large ligand, or was on Mo or a compound.", "In all 26 whole reactions that were checked against tabulated enthalpies (of metal halides, carbonyls and RuO₄), all four methods put the way from the gaseous precursor to the film too far uphill, by a mean 1.6 to 1.9 eV a molecule (47% to 57% of the mean size). Their spread doesn't show this error, and how it's shared among the steps is unknown.", "A random 75 early fragments were searched again, about three times as hard and from another seed. In rev-vdW-DF2 that found a state over 0.1 eV lower (3% of a mean formation energy) in 6 of them, by at most 0.8 eV. The larger ones among them had had about 50 to 65 starts on PET-MAD, where later ones have 112."], "first_starts_that_became_something_else_on_PET-MAD": {"Al(N(CH3)2)2* + CH2CHCH2*": 4, "Al(CH2CHCH2)(N(CH3)2)* + N(CH3)2*": 1, "Al(CH3N(CH3)CH2CHCH2)(N(CH3)2)*": 1}, "adsorption_energy_eV": {"reaction": "Al(CH2CHCH2)(N(CH3)2)2(g) → Al(CH2CHCH2)(N(CH3)2)2*", "rev-vdW-DF2": -3.59, "r²SCAN+rVV10": -3.92, "optB88-vdW": -3.68, "RPBE": -1.47, "range": "2.45 eV, 77% of their mean size (0.33 eV without RPBE)", "signs": "agree"}, "formation_energy_eV": {"reaction": "Al(solid) + 7 CH4(g) + 2 NH3(g) → Al(CH2CHCH2)(N(CH3)2)2* + 8.5 H2(g)", "rev-vdW-DF2": 3.08, "r²SCAN+rVV10": 3.65, "optB88-vdW": 2.66, "RPBE": 6.49, "range": "3.83 eV, 96% of their mean size (0.99 eV without RPBE)", "signs": "agree"}, "desorption": {"about": "Whole, by detailed balance with an ideal gas, assuming that every collision sticks with no barrier, on 15 sites a nm². It may react sooner. The adsorbate's atoms vibrate harmonically on a rigid slab, with imaginary modes and those under 50 cm⁻¹ raised to that, which understates the entropy of what is loosely bound.", "°C": [200, 300, 400], "rev-vdW-DF2_zero_point_change_on_adsorbing_eV": 0.08, "free_energy_of_adsorption_at_10_Pa_eV": {"rev-vdW-DF2": [-1.8, -1.44, -1.08], "r²SCAN+rVV10": [-2.13, -1.77, -1.41], "optB88-vdW": [-1.88, -1.52, -1.16], "RPBE": [0.32, 0.68, 1.04]}, "log10_rate_constant_per_s": {"rev-vdW-DF2": [-15.4, -8.9, -4.4], "r²SCAN+rVV10": [-18.9, -11.8, -6.8], "optB88-vdW": [-16.3, -9.6, -5.0], "RPBE": [7.2, 9.8, 11.6], "range": [26.1, 21.6, 18.4], "range_without_RPBE": [3.5, 2.9, 2.4]}}, "in_rev-vdW-DF2": {"bonded": "Al to 2 Al and 1 Ir; C to 1 Ir; N to 1 Al (×2)", "bonds_to_the_slab_Å": {"Al1–Ir(s)": [2.43], "Al1–Al(s)": [2.9, 2.91], "C2–Ir(s)": [2.3], "N14–Al(s)": [2.07], "N23–Al(s)": [2.08]}, "own_bonds_Å": {"C2–C5": 1.41, "Al1–C7": 2.08, "C5–C7": 1.44, "Al1–N14": 1.99, "C10–N14": 1.48, "N14–C15": 1.48, "Al1–N23": 1.99, "C19–N23": 1.48, "N23–C24": 1.48}, "bader_charge_e": -0.04, "bader_charges_e": {"Al1": 2.26, "C2": -0.13, "C5": -0.02, "C7": -0.52, "C10": 0.29, "N14": -1.47, "C15": 0.29, "C19": 0.29, "N23": -1.47, "C24": 0.29}, "work_function_eV": {"clean": 5.18, "with_it": 4.2}, "d_band_centre_of_the_bonded_atoms_when_clean_eV": -1.7, "largest_move_of_a_slab_atom_Å": 0.46, "wavenumbers_cm-1": "69 77 87 105 116 150 152 183 194 203 212 225 233 250 271 292 301 306 329 341 358 376 409 414 434 493 512 526 672 743 862 880 884 911 978 987 1016 1019 1021 1074 1077 1089 1093 1136 1139 1200 1202 1209 1237 1361 1379 1383 1407 1411 1414 1420 1430 1433 1437 1438 1450 1451 1461 1484 2884 2890 2891 2894 2941 2944 2953 2955 2957 2970 2985 2988 2991 3001 3010 3031 3047", "poses_and_their_eV_above_it_on_the_structures_mesh": [["Al to 2 Al and 1 Ir; C to 1 Ir; N to 1 Al (×2)", 0.0], ["Al to 1 Al and 2 Ir; C to 1 Ir (×2); N to 1 Ir", 0.25], ["Al to 1 Al and 2 Ir; C to 1 Ir (×2); N to 1 Ir (×2)", 0.33]], "structure_Å": "Al1 0.00 0.00 2.15; C2 -2.97 -2.57 2.17; H3 -2.30 -3.40 2.44; H4 -4.03 -2.85 2.22; C5 -2.63 -1.31 2.70; H6 -3.42 -0.55 2.68; C7 -1.39 -0.98 3.34; H8 -0.86 -1.87 3.70; H9 -1.54 -0.25 4.16; C10 0.84 2.73 3.12; H11 1.79 2.58 2.60; H12 0.96 2.44 4.18; H13 0.60 3.81 3.09; N14 -0.24 1.95 2.48; C15 -1.51 2.27 3.16; H16 -1.73 3.35 3.06; H17 -2.35 1.73 2.72; H18 -1.45 2.03 4.24; C19 1.70 -2.16 3.19; H20 0.96 -2.82 2.72; H21 1.44 -2.02 4.26; H22 2.68 -2.67 3.12; N23 1.76 -0.86 2.49; C24 2.84 -0.06 3.12; H25 2.97 0.89 2.58; H26 3.80 -0.61 3.08; H27 2.61 0.15 4.18; Al(s) -0.37 2.32 0.44; Al(s) 2.07 -1.14 0.45; Ir(s) -0.33 -0.25 -0.24; Ir(s) -2.86 -2.02 -0.06"}, "run_times": ["a search for a fragment's poses with the learned potential PET-MAD (139 atoms): 1,061 s on 16 vCPUs (Intel Xeon).", "relaxations with a learned potential, and not DFT (139 atoms): 42 s on one shared H100.", "rev-vdW-DF2 relaxation of a slab, 5 runs (112 to 139 atoms): 81 to 459 s each on 16 vCPUs (AMD EPYC, Intel Xeon).", "rev-vdW-DF2 single point on a slab, with a search for lower electronic states, 3 runs (112 to 139 atoms): 57 to 543 s each on 16 vCPUs (AMD EPYC, Intel Xeon).", "r²SCAN+rVV10 single point on a slab, with a search for lower electronic states, 2 runs (112 to 139 atoms): 245 to 307 s each on 16 vCPUs (AMD EPYC, Intel Xeon).", "optB88-vdW single point on a slab, with a search for lower electronic states, 2 runs (112 to 139 atoms): 47 to 75 s each on 16 vCPUs (AMD EPYC).", "RPBE single point on a slab, with a search for lower electronic states, 2 runs (112 to 139 atoms): 50 to 51 s each on 16 vCPUs (AMD EPYC, Intel Xeon).", "rev-vdW-DF2 force constants of an adsorbate by finite differences in the DFT code, 5 runs (139 atoms): 706 to 1,656 s each on 16 vCPUs (AMD EPYC, Intel Xeon)."]}